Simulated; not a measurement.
{"formula": "CaCr2O(PO4)2", "space_group": "Pnma", "property": "magnetic ground state among collinear orders", "method": {"name": "r²SCAN+U (U = 1 eV on Cr)", "program": "dft", "known_error": "On oxides and halides with a U in our tests, it told rightly whether a magnet has a net moment or is an antiferromagnet in 158 of 184, missed measured ordered moments by 0.3 μB on average, and gave an order to 10 of 11 that really have none. Its competing phases and elements may have used any of our builds. Put on one zero, their energies agreed within 0.13 meV per atom in nine of ten, but about one magnetic run in fifty ended in another state."}, "notes": ["The moments are spins alone, and a site's is that within a sphere whose radius is about 0.4 of its atom's shortest bond.", "A label such as Cr1 counts that element's sites, in the structure's order.", "In our tests on oxides, the gap in r²SCAN with a U missed measured ones by 0.5 eV on average, and was about as often too wide as too narrow."], "caution": "Some of these results are doubtful; see the notes after them.", "values": {"magnetic_order": "ferromagnetic", "kind_of_order_is_decided_in_this_method": false, "net_moment_μB_per_formula_unit": 6.0, "magnetisation_T": 0.43, "site_moments_μB": {"Cr1": 2.49, "Cr2": 2.37}, "list_of_orders": [{"order": "spins opposed in none of the Cr1–Cr1 pairs at 3.18 Å, none of the Cr1–Cr2 pairs at 3.47 Å, all of the Cr2–Cr2 pairs at 5.18 Å and 1/4 of the Cr1–Cr2 pairs at 5.68 Å", "energy_meV_per_magnetic_atom": 0.0}, {"order": "parallel spins", "energy_meV_per_magnetic_atom": 0}, {"order": "spins opposed in none of the Cr1–Cr1 pairs at 3.18 Å, none of the Cr1–Cr2 pairs at 3.47 Å, none of the Cr2–Cr2 pairs at 5.18 Å and half of the Cr1–Cr2 pairs at 5.68 Å", "energy_meV_per_magnetic_atom": 0.8}, {"order": "spins opposed in all of the Cr1–Cr1 pairs at 3.18 Å, half of the Cr1–Cr2 pairs at 3.47 Å, all of the Cr2–Cr2 pairs at 5.18 Å and half of the Cr1–Cr2 pairs at 5.68 Å", "energy_meV_per_magnetic_atom": 7.0}]}, "structure": {"cell": {"a": 14.172, "b": 6.358, "c": 7.235}, "sites": [["Ca", "4c", 0.218, 0.25, 0.1098], ["Cr", "4a", 0, 0, 0], ["Cr", "4c", 0.1231, 0.25, 0.648], ["P", "4c", 0.3109, 0.25, 0.6103], ["P", "4c", 0.4324, 0.25, 0.135], ["O", "4c", 0.0058, 0.25, 0.5127], ["O", "4c", 0.0578, 0.25, 0.8763], ["O", "4c", 0.2375, 0.25, 0.4522], ["O", "4c", 0.2477, 0.25, 0.7845], ["O", "4c", 0.4813, 0.25, 0.3291], ["O", "8d", 0.1271, 0.5522, 0.1089], ["O", "8d", 0.1346, 0.5603, 0.6286]], "relaxed_in": "r²SCAN+U (U = 1 eV on Cr)", "starting_structure": "a calculated one from the Materials Project"}, "ground_state": {"method": "r²SCAN+U", "program": "dft", "energy_above_hull_meV_per_atom": 0}, "notes_on_the_results": {"notes": ["By their coarse meshes of k-points, the list's energies can be several meV off.", "The magnetic order is undecided, since the lowest states are too close to rank with confidence. One of them has opposed spins and no net moment, and the values are for another.", "This is the lowest state found from 34 collinear starts. The list's distances and energies, per Cr, are from rougher runs with fewer k-points, on the structure relaxed from parallel spins. With the full k-points, and relaxed only where that promised a gain, the best other state lies within 0.1 meV per Cr of it. The list leaves out further states, from +1.6 up."]}}